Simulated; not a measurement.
{"formula": "NaLiB2N2H10", "space_group": "P-1", "property": "point defect", "of": {"defect": "H vacancy", "site": ["H", "2i", 0.4738, 0.5898, 0.6231]}, "method": {"name": "HSE06 supercell at one k-point, with the atoms held where r²SCAN left them after a search in PBEsol, and corrected for its size", "program": "VASP 6.6.1, with our DFT code for the band gap and the permittivities, and pydefect 0.10.1 for the correction"}, "notes": ["The remaining notes are on the crystal's structure and ground state.", "The gap in r²SCAN is typically 20 to 30% too narrow, by our tests."], "caution": "Some of these results are doubtful; see the notes after them.", "structure": {"cell": {"a": 5.056, "b": 7.147, "c": 8.777, "alpha": 102.55, "beta": 101.36, "gamma": 109.6}, "sites": [["Na", "2i", 0.1476, 0.268, 0.4813], ["Li", "2i", 0.4907, 0.061, 0.8697], ["B", "2i", -0.0366, 0.8717, 0.2478], ["B", "2i", 0.3551, 0.6894, 0.6967], ["N", "2i", 0.1078, 0.7573, 0.1429], ["N", "2i", 0.4883, 0.2214, 0.1163], ["H", "2i", 0.0452, 0.9756, 0.7941], ["H", "2i", -0.0232, 0.6825, 0.0262], ["H", "2i", 0.0974, 0.5725, 0.6704], ["H", "2i", 0.1159, 0.9365, 0.3904], ["H", "2i", 0.1325, 0.6419, 0.1868], ["H", "2i", 0.2677, 0.1704, 0.0979], ["H", "2i", 0.2911, 0.2366, 0.7577], ["H", "2i", 0.3625, 0.8316, 0.6373], ["H", "2i", 0.4738, 0.5898, 0.6231], ["H", "2i", 0.5394, 0.341, 0.0678]], "relaxed_in": "r²SCAN", "starting_structure": "a calculated one from the Open Quantum Materials Database"}, "values": {"host_band_gap_eV": 5.56, "stable_charges": [1, 0, -1], "further_charges_may_be_stable": true, "transition_levels": [{"charges": "+1/0", "above_valence_band_eV": 3.66, "below_conduction_band_eV": 1.9}, {"charges": "0/-1", "above_valence_band_eV": 4.96, "below_conduction_band_eV": 0.6}]}, "ground_state": {"method": "r²SCAN", "program": "our DFT code", "energy_above_hull_meV_per_atom": 34, "magnetic_order": "none"}, "notes_on_the_results": {"notes": ["Charges from +3 to −1 were calculated, in a supercell of 128 atoms whose images lie 10.0 Å apart. There, at one mean-value k-point, away from Γ, VASP relaxed ten defect structures with PBEsol, and then, with r²SCAN, the best at each charge that the defect held. A relaxation stops, often at its first step in the second functional, once it is predicted to gain under 4 meV more in the first or 8 meV in the second, and that gain is counted. One that runs out of steps may have up to 50 meV left. The size correction (after Kumagai and Oba) uses a static permittivity of 3.9 to 5.5 by axis. Of two sites it is on the one that is lowest at a charge of +1, by 0.34 eV in PBEsol. Its other charges were started only there, and on another site its levels may differ. Of the ten sites that H has, only three were calculated.", "VASP then ran HSE06 on three of the defect's structures and on the perfect cell, with the atoms held. Those are the states that were stable in r²SCAN or might become so, and the hybrid hasn't tested any other charge. The valence-band top is the perfect cell's highest level, moved by r²SCAN's step from its k-point to the true top, and the gap of 5.6 eV is HSE06's by our DFT code.", "As the Fermi level rises through the gap, the defect's charge seems to go from +1 to 0, then −1. (+1/0) lies 3.66 eV above the valence-band top and 1.90 eV below the conduction-band bottom. (0/−1) lies 4.96 eV above the valence-band top and 0.60 eV below the conduction-band bottom.", "Counting from the valence-band top, the study from r²SCAN's energies, in the same gap, has (+1/0) at 3.50 eV; (0/−1) at 5.02 eV.", "At a charge of +1, its nearest B (at first 1.23 Å away) moves about 0.5 Å outwards. At a charge of 0, with one unpaired electron and 70% of the atoms' spin on one B, its nearest B (at first 1.23 Å away) moves about 0.05 Å outwards. At a charge of −1, its nearest B (at first 1.23 Å away) moves about 0.05 Å inwards.", "It didn't settle on every site, so a lower one may have been missed.", "The study in r²SCAN has these doubts, which the hybrid hasn't tested. A separate search, for the crystal's doping limits, found this defect lower, with a formation energy at the valence-band top of 5.13 eV at a charge of −1, though perhaps on another site. So a stable charge or a level may be missing or wrong here.", "HSE06 often makes so wide a gap too narrow, by a few tenths of an eV or, in the widest, by over 2 eV, so levels may lie further from one edge or both than is given, and one just inside the true gap may be missed.", "The remaining notes are on the crystal's structure and ground state.", "Learned potentials relaxed some other structures of this formula and put them higher, and DFT didn't calculate them, so one may still be lower."], "on_the_method": {"known_error": "This sort of defect wasn't checked systematically, but donors' levels deeper than 0.1 eV were 0.3 eV from measured ones on average, and anion vacancies' 0.5 eV."}}, "run_times": {"this_property": ["Our DFT code, r²SCAN single point (32 atoms, 48 k-points): 3 s on 16 vCPUs (AMD EPYC).", "Our DFT code, HSE06 single point with band energies (32 atoms, 24 k-points, bands at 1 k-point): 50 s on 16 vCPUs (Intel Xeon).", "Our DFT code, r²SCAN single point with band energies (32 atoms, 72 k-points, bands at 4 k-points): 7 s on 16 vCPUs (Intel Xeon).", "Our DFT code, r²SCAN DFPT Γ-point phonons, permittivity and Born charges with their ground state (32 atoms, 48 k-points, further k-points of its own for the field's response): 49 s on 16 vCPUs (AMD EPYC).", "pydefect, finite-size charge corrections, 10 runs: 2 to 3 s each on 4 vCPUs, summing to 23 s.", "Its runs, timed or not, include those on the perfect crystal, and the semilocal search for the defect's structures."]}}